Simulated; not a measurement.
{"subject": "Diffusion of one Al adatom on Al(111) with Ni in a quarter of its top layer", "series": ["Adatoms on Al(111) with Ni in a quarter of its top layer, in which the adatom changes", "Al adatoms on Al(111), with a solute in a quarter of its top layer, in which the solute changes"], "method": {"r²SCAN+rVV10": "Plane-wave PAW in the DFT code, with a cutoff of 510 eV (the middle of a smooth one), 3 × 3 k-points centred on Γ, Gaussian smearing of 0.15 eV extrapolated to zero, and a dipole correction. Sites and saddles were run without spin, unless a test of each found a lower magnetic state. Each site and saddle is converged to 0.03 eV/Å on DFT's own forces, and each saddle's DFT curvature along its path is negative or nearly zero, unless a doubt says otherwise. Forces had an SCF tolerance of 1e-6 eV an atom, which is looser than the default. Each energy had the default, and the program's search for lower electronic states.", "PBEsol": "Converged in the same way at its own lattice constant (+0.6%), with a cutoff of 420 eV. r²SCAN+rVV10's points didn't give its barriers, so it had a search of its own, from those paths.", "RPBE": "Converged in the same way at its own lattice constant (+1.9%), with a cutoff of 420 eV. r²SCAN+rVV10's points didn't give its barriers, so it had a search of its own, from those paths.", "search": "The learned potential PET-OMat-S v1.0.0, corrected to this case's 134 r²SCAN+rVV10 points, proposed the structures. From 9 unlike places it found 2 sites and traced 9 paths between sites, and 1 exchange with one surface atom, of which DFT followed the lowest if it came within about 0.6 eV of the hops. Every energy here is DFT's, but which sites a saddle joins, and the stability of each point in other directions, rest on that corrected potential.", "left_out": "The energies have no zero-point or thermal part, and no spin–orbit coupling. The cell is neutral, and the surface has no defects but those named."}, "known_errors": ["No measurement on a strained, capped, alloyed or partly covered metal was compared. Against 87 measured barriers on flat faces, mostly of metals, r²SCAN+rVV10's median error is 26% (0.08 eV), more often too high than too low, which misses our mark of 20%. Between cases that share an adatom or a substrate and differ by over 0.1 eV, it has the right order in 169 of 186 pairs, with a mean error of 47% of the mean difference. The measurements have errors too, and those of different laboratories sometimes differ severalfold. On the 67 that all three have, the median errors are 25% in r²SCAN+rVV10, 26% in PBEsol and 19% in RPBE.", "Against 26 measured adsorption energies of metal atoms, nearly all on metals, r²SCAN+rVV10's median error is 26% (0.53 eV; always guessing the measured median gives 15%), and it binds too strongly in 21. That misses our mark of 10%.", "A harder search from other starts, begun on another potential, was made for 24 random cases of this sort. It changed none of 31 barriers by over 0.03 eV, and 2 more had a value in only one of the searches. Rearranged structures are only met by chance, and it met one over 0.1 eV below the usual search's lowest in 1 of those cases. In one its lowest site was 1.6 eV (20%) higher.", "In 15 random cases on flat metals, two more layers with a finer k-mesh and more vacuum changed barriers by a mean of 0.01 eV (2% of their mean size) and at most 0.03 eV, and adsorption energies by a mean of 0.04 eV (1% or less of their mean size) and at most 0.14 eV. In 1 case the larger cell gave no barrier. In one more the two cells' lowest sites were unlike structures, 2.8 eV apart.", "In 11 random cases on flat metals, a wider cell changed barriers by a mean of 0.01 eV (3% of their mean size) and at most 0.07 eV, and adsorption energies by a mean of 0.04 eV (1% of their mean size) and at most 0.11 eV. In one more the two cells' lowest sites were unlike structures, 1.1 eV apart."], "meanings": "An adsorption energy is from the clean slab and the free atom, and is negative where the atom binds. A barrier for hopping is the highest saddle on the lowest route that was found from the adatom's lowest site to a copy of it, less that site's energy. A structure counts as rearranged, and not as a site, if an atom of the slab has left its place, or if the adatom lies over 2 Å below where it would touch the slab from above (by covalent radii).", "doubts": ["Some of these results are doubtful; see the notes after them."], "not_found": ["RPBE has no barrier for hopping in the easiest direction, as the starts that were followed sank or reacted on the learned potential. That is no proof that DFT has no site on the surface.", "The barrier for hopping in the easiest direction isn't given in r²SCAN+rVV10, as r²SCAN+rVV10's lowest route is at its top mostly a shift of the whole reconstructed layer, and not a move of the adatom. That route's top lies 0.80 eV above the site.", "The barrier for hopping in the easiest direction isn't given in PBEsol, as a further search has converged a lower route.", "r²SCAN+rVV10 has no barrier for exchange with a surface atom, as it didn't converge on a saddle at the top of the path.", "The adsorption energy isn't given in r²SCAN+rVV10 and PBEsol, as the adatom seems to set off a change of the whole top layer, which the clean slab lacks.", "The adsorption energy in the rearranged structure isn't given in r²SCAN+rVV10, as the adatom seems to set off a change of the whole top layer, which the clean slab lacks."], "sites_and_saddles_in_r²SCAN+rVV10": {"lowest site": {"nearest_neighbours_A": "3 Al at 2.53, 1 Al at 2.92", "height_over_the_clean_slab's_outermost_atom_A": 1.59, "most_displaced_atom_of_the_slab": "Ni, by 1.37 Å, with its neighbours 1 Al at 2.30, 1 Al at 2.36, 1 Al at 2.44, 1 Al at 2.45, 1 Al at 2.47, 1 Al at 2.48, 1 Al at 2.52 Å", "adatom's_Hirshfeld_moment_muB": 0.0, "atoms_around_the_adatom_A": "Al 0.00 0.00 0.00; Al 1.22 1.91 -1.11; Al -2.30 0.17 -1.03; Al 0.92 -2.11 -1.05; Al -0.05 0.07 -2.92; Al -1.65 -2.24 -2.82"}, "saddle of the hop, whose barrier isn't given": {"energy_over_the_lowest_site_eV": 0.799, "place": "an fcc hollow (above no atom of the second layer)", "nearest_neighbours_A": "2 Al at 2.61, 1 Al at 2.65", "height_over_the_clean_slab's_outermost_atom_A": 2.11, "most_displaced_atom_of_the_slab": "Ni, by 0.50 Å", "adatom's_Hirshfeld_moment_muB": 0.0, "adatom's_rough_share_of_the_motion_along_the_path": 0.01, "atoms_around_the_adatom_A": "Al 0.00 0.00 0.00; Al 0.05 1.71 -1.96; Al -1.31 -1.18 -1.92; Al 1.63 -0.71 -1.96; Ni 3.06 1.52 -2.49; Ni -0.34 -3.61 -2.50; Al -1.51 0.80 -4.11"}, "end of the exchange": {"nearest_neighbours_A": "1 Ni at 2.40, 1 Al at 2.59, 1 Al at 2.72, 1 Al at 2.73", "height_over_the_clean_slab's_outermost_atom_A": 0.32, "most_displaced_atom_of_the_slab": "Ni, by 2.86 Å, with its neighbours 1 Al at 2.31, 1 Al at 2.40, 1 Al at 2.46, 1 Al at 2.54, 1 Al at 2.55, 1 Al at 2.59, 1 Al at 2.64 Å", "place": "in the place of the atom that it pushed out", "adatom's_Hirshfeld_moment_muB": 0.0, "atoms_around_the_adatom_A": "Al 0.00 0.00 0.00; Ni -0.70 -2.20 -0.67; Al 2.09 1.52 0.09; Al -2.63 0.61 -0.26; Al -1.08 -0.39 -2.47; Al 1.89 -2.17 -0.21; Al 1.84 -0.33 -2.35; Al 0.32 2.10 -2.25; Al -1.41 3.20 -0.14; Al 0.37 -2.78 -2.64; Al 4.03 -0.30 0.09; Al 1.10 3.96 0.08; Al -2.46 2.10 -2.59"}, "other site 1": {"energy_over_the_lowest_site_eV": 0.741, "place": "an fcc hollow (above no atom of the second layer)", "nearest_neighbours_A": "3 Al at 2.61", "height_over_the_clean_slab's_outermost_atom_A": 2.1, "most_displaced_atom_of_the_slab": "Al, by 0.48 Å", "adatom's_Hirshfeld_moment_muB": 0.0, "atoms_around_the_adatom_A": "Al 0.00 0.00 0.00; Al -1.72 -0.50 -1.90; Al 1.30 -1.23 -1.90; Al 0.42 1.74 -1.90; Ni 0.29 -3.62 -2.49; Ni 2.99 2.06 -2.49; Ni -3.28 1.56 -2.49"}, "rearranged structure": {"energy_over_the_lowest_site_eV": -1.386, "nearest_neighbours_A": "1 Ni at 2.50, 1 Al at 2.68, 1 Al at 2.70, 1 Al at 2.74, 1 Al at 2.76, 2 Al at 2.80", "height_over_the_clean_slab's_outermost_atom_A": 0.52, "most_displaced_atom_of_the_slab": "Al, by 2.53 Å, with its neighbours 1 Ni at 2.42, 1 Al at 2.66, 1 Al at 2.74, 1 Al at 2.77, 2 Al at 2.80, 1 Al at 2.84 Å", "adatom's_Hirshfeld_moment_muB": 0.0, "atoms_around_the_adatom_A": "Al 0.00 0.00 0.00; Ni 1.92 1.37 -0.82; Al -2.50 0.83 0.49; Al 0.03 2.69 -0.24; Al 0.20 0.63 -2.66; Al 0.43 -2.70 -0.39; Al 2.60 -0.94 -0.41; Al -2.19 -1.74 -0.10; Al -1.19 -1.84 -2.65; Al -2.59 0.60 -2.29; Al 1.61 -1.91 -2.77; Al 3.04 0.57 -2.79"}}, "in_the_other_searches": {"PBEsol": {"lowest site": {"nearest_neighbours_A": "1 Ni at 2.45, 1 Al at 2.66, 1 Al at 2.69, 2 Al at 2.75, 1 Al at 2.81", "size_of_the_adatom's_moment_muB": 0.0}, "saddle of the easiest hop": {"nearest_neighbours_A": "1 Al at 2.59, 1 Al at 2.64, 1 Al at 2.73", "size_of_the_adatom's_moment_muB": 0.0}}}, "clean_surface": {"work_function_eV": {"r²SCAN+rVV10": 4.1, "PBEsol": 4.05, "RPBE": 3.95}, "top_layer's_d_band_centre_from_the_Fermi_level_eV": {"r²SCAN+rVV10": {"Ni": -1.69}}}, "free_atom": {"moment_muB": {"r²SCAN+rVV10": 1.0, "PBEsol": 1.0, "RPBE": 1.0}}, "notes_on_the_results": {"doubts": ["The search in r²SCAN+rVV10 ended with a site or path that DFT hadn't converged and that might change a barrier.", "r²SCAN+rVV10 converged on a lower minimum than the one given, which the search's last paths don't include, so it may have missed a lower site.", "The search met a structure in which the atom has gone beneath the surface, or displaced or reacted with its atoms, and which is 1.39 eV lower in r²SCAN+rVV10. So any barriers are those of a metastable adatom, and the barrier to that structure, which wasn't calculated, may be lower.", "In r²SCAN+rVV10 a path between sites that is lower than the hop leads down into a rearranged structure, on the corrected potential. It wasn't counted as a hop, so the atom may well sink or react before it hops, and no rates are given.", "At the lowest site one of the slab's atoms has moved by 1.4 Å, so the adatom is partly embedded or the surface has buckled under it.", "The clean slab takes another structure in PBEsol and RPBE than in r²SCAN+rVV10, so their values are for unlike surfaces."]}, "run_times": ["r²SCAN+rVV10 relaxation of a bulk metal in the DFT code (1 atoms): 7 s on 8 vCPUs (AMD EPYC).", "r²SCAN+rVV10 relaxation of a clean slab (64 atoms): 272 s on 16 vCPUs (AMD EPYC).", "search for sites and paths on the learned potential PET-OMat-S v1.0.0 (65 atoms): 1,646 s on 8 vCPUs (AMD EPYC).", "r²SCAN+rVV10 single points that steer the search in the DFT code, 15 runs (65 atoms): 21 to 200 s each on 16 vCPUs (AMD EPYC, Intel Xeon).", "search for sites and paths on the learned potential PET-OMat-S v1.0.0, corrected to the DFT points so far, 5 runs (65 atoms): 306 to 824 s each on 16 vCPUs (AMD EPYC, Intel Xeon).", "search for sites and paths on the learned potential PET-OMat-S v1.0.0, corrected to the DFT points so far, 14 runs (65 atoms): 93 to 1,864 s each on 8 vCPUs (AMD EPYC, Intel Xeon).", "r²SCAN+rVV10 points that settle a minimum, and its search for lower states, in the DFT code, 7 runs (65 atoms): 158 to 301 s each on 16 vCPUs (AMD EPYC).", "r²SCAN+rVV10 points that settle a saddle, and its search for lower states, in the DFT code, 14 runs (65 atoms): 99 to 561 s each on 16 vCPUs (AMD EPYC, Intel Xeon).", "r²SCAN+rVV10 single point of a clean slab, with the search for lower states, in the DFT code (64 atoms): 575 s on 16 vCPUs (Intel Xeon).", "r²SCAN+rVV10 states of a free atom in the DFT code (1 atoms): 249 s on 8 vCPUs (AMD EPYC).", "PBEsol relaxation of a bulk metal in the DFT code (1 atoms): 5 s on 8 vCPUs (AMD EPYC).", "PBEsol relaxation of a clean slab, 2 runs (64 atoms): 25 to 374 s each on 16 vCPUs (AMD EPYC, Intel Xeon).", "PBEsol single point of a clean slab, with the search for lower states, in the DFT code (64 atoms): 83 s on 16 vCPUs (AMD EPYC).", "PBEsol states of a free atom in the DFT code (1 atoms): 65 s on 8 vCPUs (AMD EPYC).", "PBEsol points that settle a minimum, and its search for lower states, in the DFT code, 5 runs (65 atoms): 78 to 282 s each on 16 vCPUs (AMD EPYC, Intel Xeon).", "PBEsol points that settle a saddle, and its search for lower states, in the DFT code, 13 runs (65 atoms): 52 to 318 s each on 16 vCPUs (AMD EPYC, Intel Xeon).", "PBEsol single points that steer the search in the DFT code, 17 runs (65 atoms): 18 to 142 s each on 16 vCPUs (AMD EPYC, AMD EPYC 9755, Intel Xeon, Intel Xeon 6975P-C, Intel Xeon Platinum 8488C).", "RPBE relaxation of a bulk metal in the DFT code (1 atoms): 6 s on 8 vCPUs (AMD EPYC).", "RPBE relaxation of a clean slab, 2 runs (64 atoms): 11 to 410 s each on 16 vCPUs (AMD EPYC, Intel Xeon).", "RPBE single point of a clean slab, with the search for lower states, in the DFT code (64 atoms): 134 s on 16 vCPUs (AMD EPYC 9755).", "RPBE states of a free atom in the DFT code (1 atoms): 41 s on 8 vCPUs (AMD EPYC).", "RPBE points that settle a minimum, and its search for lower states, in the DFT code, 3 runs (65 atoms): 145 to 317 s each on 16 vCPUs (AMD EPYC, Intel Xeon).", "RPBE points that settle a saddle, and its search for lower states, in the DFT code, 3 runs (65 atoms): 113 to 276 s each on 16 vCPUs (Intel Xeon).", "RPBE single points that steer the search in the DFT code, 6 runs (65 atoms): 40 to 75 s each on 16 vCPUs (AMD EPYC, Intel Xeon)."]}